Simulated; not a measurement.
{"formula": "CsYCrCl6", "space_group": "C2", "property": "band gap", "method": {"name": "HSE06, without phonons or spin–orbit coupling", "program": "dft", "known_error": "In our tests on 44 magnetic insulators of 3d metals, HSE06 missed the measured gap, mostly an edge of absorption, by 0.7 eV on average, and was usually too wide."}, "notes": ["The least direct gap is taken within one spin.", "Excitations within a partly filled d shell can absorb light far below this gap.", "Coordinates of k are in the reciprocal axes of the conventional cell.", "The remaining notes are on the crystal's structure and ground state.", "r²SCAN+U+rVV10 can choose the wrong magnetic order, or give one to a crystal that really has none."], "caution": "The crystal's structure or ground state is in some doubt; see the notes after the results.", "values": {"band_gap_eV": 3.41, "gap_type": "indirect, but nearly direct", "valence_top_at": "zone-boundary point k = (0, 0, 0.5)", "conduction_bottom_at": "zone-boundary point k = (0, 1, 0.5)", "least_direct_gap_eV": 3.44, "least_direct_gap_at": "zone-boundary point k = (0, 1, 0.5)", "sizes_of_the_largest_moments_within_atomic_spheres_μB": {"Cr": 3.46}}, "structure": {"cell": {"a": 6.878, "b": 11.189, "c": 7.734, "beta": 93.43}, "sites": [["Cs", "2a", 0, 0, 0], ["Y", "2b", 0, 0.343, 0.5], ["Cr", "2b", 0, 0.6852, 0.5], ["Cl", "4c", 0.1318, 0.5306, 0.6873], ["Cl", "4c", 0.1774, 0.8342, 0.6734], ["Cl", "4c", 0.1885, 0.205, 0.7191]], "relaxed_in": "r²SCAN+U+rVV10 (U = 1 eV on Cr)", "starting_structure": "a calculated one from the Alexandria database"}, "ground_state": {"method": "r²SCAN+U+rVV10", "program": "dft", "energy_above_hull_meV_per_atom": 50, "band_gap_eV": 1.72, "magnetic_order": "ferromagnetic", "kind_of_order_is_decided_in_this_method": false}, "notes_on_the_results": {"notes": ["Both edges belong to the majority spin.", "The remaining notes are on the crystal's structure and ground state.", "The magnetic order is undecided, since the lowest states are too close to rank with confidence."]}, "run_times": {"this_property": ["HSE06 single point with band energies (9 atoms, 24 k-points, bands at 3 k-points, spin-polarised): 34 s on 16 vCPUs (Intel Xeon)."]}}